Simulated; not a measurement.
{"formula": "Sc3CoRu2Ga3", "space_group": "P-62m", "property": "Bader charges", "method": {"name": "r²SCAN, with Bader's analysis of the density", "program": "our DFT code", "known_error": "In our tests on over 100 crystals, our DFT code's and VASP's mean charges of an element differed by 0.01 e in the median, and by about 0.3 e at most, in perchlorates, where our DFT code's match a calculation with all the electrons."}, "notes": ["A Bader charge is not an oxidation state: in a salt it's usually smaller, and in an alloy it also counts how the atoms share the space.", "Our own script averages the atoms' charges, and gives any maximum of the density on a bond between two like atoms of a non-metal or metalloid to those atoms.", "Electrons between the atoms, as in an electride, count as an atom's unless the density has a maximum there.", "The remaining notes are on the crystal's structure and ground state.", "r²SCAN puts the magnetic metals Cr, Fe and Co too low in energy beside many of their compounds, so one that has been made can seem unstable, most of all where that element is among its competing phases.", "r²SCAN can give a metal moments that are too large, or that the real one lacks, and can choose the wrong order."], "caution": "The crystal's structure or ground state is in some doubt; see the notes after the results.", "values": {"mean_charges_e": {"Sc": 1.52, "Co": -0.85, "Ru": -1.55, "Ga": -0.21}, "mean_basin_volumes_Å3": {"Sc": 10.5, "Co": 15.9, "Ru": 23.2, "Ga": 16.8}}, "structure": {"cell": {"a": 7.073, "c": 3.336}, "sites": [["Sc", "3f", 0.3933, 0, 0], ["Co", "1a", 0, 0, 0], ["Ru", "2d", "1/3", "2/3", 0.5], ["Ga", "3g", 0.7386, 0, 0.5]], "relaxed_in": "r²SCAN", "starting_structure": "a calculated one from the Alexandria database"}, "ground_state": {"method": "r²SCAN", "program": "our DFT code", "energy_above_hull_meV_per_atom": 84, "magnetic_order": "ferromagnetic", "kind_of_order_is_decided_in_this_method": false}, "notes_on_the_results": {"notes": ["The remaining notes are on the crystal's structure and ground state.", "The magnetic order is undecided, since the lowest states are too close to rank with confidence."]}, "run_times": {"this_property": ["Our DFT code, r²SCAN single point with Bader charges (9 atoms, 720 k-points, spin-polarised): 1.8 min on 4 vCPUs (AMD EPYC)."]}}